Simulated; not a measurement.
{"formula": "Sr3Pt2Al9", "space_group": "Immm", "property": "optical response and colour of a metal", "method": {"name": "r²SCAN", "program": "dft", "known_error": "In our tests on 21 metals, its reflectance near 633 nm missed the measured one by 4 percentage points in the median, but by 19 to 28 in copper, TiN and AuAl₂, and in an earlier test by 38 in VN."}, "notes": ["The spectrum is that of independent particles, without local fields or spin–orbit coupling. The free electrons' damping isn't calculated, but taken as 0.1 eV. The transitions between bands are smeared by 0.1 eV, and their lifetimes, which would smooth peaks and dips, are left out.", "A reflectance is a flat surface's at normal incidence, and the colour is that of its mirror reflection in daylight. They and ε are means over polarisations. The film is free-standing and has that mean ε, and the sunlight is AM1.5G. The sphere is far smaller than the wavelength, and a value for a range is a mean over photon energy.", "The lowest plasmon is taken as the first energy at which ε₁ rises through zero with an ε₂ under 2, or under 5 if that zero is sharp. The strongest peak of energy loss can lie far higher. Over 8 eV ε₁ often grazes zero, so the plasmon can be many eV wide, and another zero could have counted. Its energy hasn't been tested against measurement."], "structure": {"cell": {"a": 4.402, "b": 10.526, "c": 12.777}, "sites": [["Sr", "2a", 0, 0, 0], ["Sr", "4i", 0, 0, 0.3141], ["Pt", "4h", 0, 0.2323, 0.5], ["Al", "2d", 0.5, 0, 0.5], ["Al", "8l", 0, 0.2845, 0.1129], ["Al", "8l", 0, 0.349, 0.3266]], "relaxed_in": "r²SCAN", "starting_structure": "a calculated one from the Alexandria database"}, "values": {"unscreened_plasma_energy_of_free_electrons_eV": 3.65, "least_unscreened_plasma_energy_over_polarisations_eV": 2.55, "polarisation_of_plasmon_and_onset": "along a", "lowest_plasmon_eV": 13.71, "interband_onset_eV": null, "reflectance_percent": {"450 nm": 54, "550 nm": 53, "633 nm": 54, "650 nm": 55}, "permittivity_at_633_nm": {"ε1": -0.59, "ε2": 17}, "interband_ε2": {"0.5 eV": 66, "0.75 eV": 37, "1 eV": 27, "1.25 eV": 24, "1.5 eV": 24, "2 eV": 17, "3 eV": 13, "5 eV": 5.9}, "plasmonic_quality_−ε1/ε2_at_633_nm": 0.03, "colour_CIELAB": {"L*": 78, "a*": 2, "b*": 0, "C*": 2}, "sunlight_absorbed_by_an_opaque_piece_percent": 41, "daylight_through_a_10_nm_film_percent": 26, "width_of_hyperbolic_range_eV": 0.0, "absorption_of_a_small_sphere_in_water_um2_per_um3": {"400 to 700 nm": 17, "700 to 1350 nm": 5.9}, "mean_interband_ε2_from_800_to_2500_nm": 32}, "ground_state": {"method": "r²SCAN", "program": "dft", "energy_above_hull_meV_per_atom": 122, "magnetic_order": "none"}, "notes_on_the_results": {"notes": ["The free electrons' plasma energy is 3.65 eV (4.5 along a, 3.6 along b and 2.6 along c). The plasmon is given for light polarised along a, where the crystal conducts best. That polarisation's ε₁ first rises through zero at 1.93 eV, but with an ε₂ of 19 that is too damped to count as a plasmon. The lowest zero that is sharp, or has little loss, is the plasmon at 13.71 eV.", "For light polarised along a, the ε₂ of the transitions between bands is already over 1 at 0.3 eV, the lowest energy that is looked at, so no onset is given. A clear window, in which it stays under 1 just above the plasmon, is looked for only where the plasmon lies under 5 eV.", "At 633 nm, by axis, ε is 0.18 + 19i along a, −7.2 + 14i along b and 5.3 + 20i along c. Depending on the polarisation, it reflects 53% along a, 60% along b and 50% along c, a contrast of 11 points by the unrounded values.", "The absorption of a small sphere of it in water has no strong, clear peak between 0.5 and 5 eV, but rises to 91 μm² per μm³ by 5 eV. The sphere's plasmon needs ε₁ near −3.5 and a small ε₂.", "From 1.64 eV to 2.59 eV, ε₁ is negative for one polarisation and positive for another, and that is the widest of several such stretches. But to count as hyperbolic it has to be larger in size than ε₂ in both, and no such range is 0.05 eV wide. Within that stretch it comes nearest at 2.04 eV, where ε is −0.48 + 20i along a, −6.4 + 13i along b and 5.7 + 21i along c."]}, "run_times": {"this_property": ["r²SCAN single point with independent-particle optics (14 atoms, 192 k-points, 159 bands, k·p interpolation between the k-points): 3.3 min on 4 vCPUs (Intel Xeon)."]}}